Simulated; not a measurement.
{"formula": "CdIn2Se4", "space_group": "P-42m", "property": "large polarons", "method": {"name": "r²SCAN+rVV10, by Fröhlich's model and Feynman's solution of it, from the band masses, the Born charges and the vibrations at Γ, with the response to a field in r²SCAN", "program": "dft", "known_error": "In our tests on six simple semiconductors and halides, the electrons' coupling lay within 20% of the value that follows from measurements in five (listed by Devreese, arXiv:cond-mat/0004497) and was half of it in CuCl (whose measured phonon we took from memory), and holes, edges of d or f bands and compounds of Pb, Bi or Po weren't tested."}, "notes": ["Spin–orbit coupling is left out. Where an edge is made of the levels of In or Se, other than s levels, it can change that carrier's mass severalfold, and the other values change with the mass.", "Masses are in electron masses, at the polar phonons' energy from each band edge, and α is the Fröhlich coupling. The model leaves out short-range forces, which can trap a carrier whatever its α.", "Here k is in the reciprocal vectors of the cell that is given.", "The remaining notes are on the crystal's structure and ground state.", "The gap in r²SCAN+rVV10 is typically 20 to 30% too narrow, by our tests."], "caution": "Some of these results are doubtful; see the notes after them.", "structure": {"cell": {"a": 5.797, "c": 5.953}, "sites": [["Cd", "1a", 0, 0, 0], ["In", "2f", 0.5, 0, 0.5], ["Se", "4n", 0.2747, 0.2747, 0.2323]], "relaxed_in": "r²SCAN+rVV10", "starting_structure": "a calculated one from the Materials Project"}, "values": {"electron_frohlich_coupling": 0.51, "electron_polaron_binding_meV": 12, "electron_polaron_mass_m_e": 0.16, "hole_frohlich_coupling": null, "hole_polaron_binding_meV": null, "hole_polaron_mass_m_e": null, "mean_longitudinal_polar_phonon_meV": 23}, "ground_state": {"method": "r²SCAN+rVV10", "program": "dft", "energy_above_hull_meV_per_atom": 0, "magnetic_order": "none"}, "notes_on_the_results": {"notes": ["ε∞ is 6.69 and ε₀ is 10.3, and 1/ε∞ − 1/ε₀, as a mean over directions, is 0.0526. The longitudinal polar modes that screen most lie between 10 and 29 meV.", "Electrons, at Γ: the conductivity mass is 0.15, and α uses ⟨√m⟩² = 0.15. Summed over the polar modes, α is 0.51, and with a mean phonon of 23 meV the length √(ħ/2mω) is 33.7 Å. The polaron is bound by 11.6 meV, and its mass is 0.16.", "Holes, at a point near k = (0.15, 0.15, 0): the conductivity mass is 0.75, and α uses ⟨√m⟩² = 0.98. Summed over the polar modes, α is 1.31, and with a mean phonon of 23 meV the length √(ħ/2mω) is 13.2 Å. The polaron is bound by 29.9 meV, and its mass is 1.0. With the band's anisotropy, the coupling is taken to add to the polaron's mass as α = 1.77 would in a round band. By direction and band, the masses run from about 0.33 to 4.0 or more, so one mass stands for them only roughly. None of these numbers for the holes counts as a value, since in r²SCAN+rVV10 another valley at Γ, or a flat stretch of the band, lies within 0.05 eV of their edge, and the model leaves that out.", "With so narrow a calculated gap, ε∞ and a light band's mass can be far off, and the polarons' values with them."]}, "run_times": {"this_property": ["r²SCAN+rVV10 finite-difference Γ-point phonons with their ground state (7 atoms, 108 k-points): 41 s on 16 vCPUs (Intel Xeon).", "r²SCAN DFPT permittivity and Born charges with their ground state (7 atoms, 108 k-points, further k-points of its own for the field's response): 23 s on 16 vCPUs (AMD EPYC).", "r²SCAN+rVV10 single point with band energies, 4 runs (7 atoms, 48 k-points): from 7 s (bands at 3 k-points) to 21 s (bands at 91 k-points) on 4 vCPUs, summing to 62 s.", "Together these used 21 vCPU-minutes."]}}